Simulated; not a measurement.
{"material": "Ta₂B on 6H-SiC(000-1)", "family": "contacts to silicon carbide", "design": {"semiconductor": "6H-SiC", "face": "(000-1)", "contact": "Ta2B"}, "name": "Ta₂B on 6H-SiC(000-1)", "semiconductor": "6H-SiC", "semiconductor_face": "(000-1)", "contact": "Ta2B", "contact_structure": "relaxed from COD 1511330", "contact_space_group": "I4/mcm", "spin": "none, so any magnetic order is left out", "terminating_element": null, "segregated_element": null, "method": "Periodic cells of alternating semiconductor and contact, each with two interfaces and its own orientation of the contact, which takes the strain. The learned potential PET-MAD chose each cell's endings and arrangement. Our DFT code then relaxed all but the semiconductor's middle in r²SCAN (PAW, 480 eV). A barrier joins r²SCAN's Fermi level to the bulk's HSE06 band edges through the electrostatic potential in that middle, with spin–orbit coupling in the valence edge. It is the named face's, and the interface energy is the mean of that face's and the opposite one's. The interface energy is against the bulk semiconductor and the strained contact, whose strain energy is the learned potential's, at the chemical potentials given, which are in the middle of any range that is left free, and against the pure element for any added atoms. That with no reservoir has each cell at the potentials that favour it least, of those that the two crystals allow. A relaxation has settled once its forces are under 0.12 eV/Å and the next step promises under 0.03 eV, or once they are under 0.35 eV/Å and two steps have gained under 0.03 eV.", "check_against_measurements": {"summary": "This method failed its comparison with measurements on such contacts. Against 8 published barriers of cleanly laid or reacted contacts on bare 6H-SiC, it was 0.39 eV off (root mean square), and 0.18 eV too high on average. Seven more, on oxygen-covered 3C-SiC, were 0.71 eV too low. Over all 15, the difference between two contacts was 0.51 eV off, which is worse than the 0.41 eV of predicting none, and had the right sign in only 12 of 23 pairs that differ by 0.2 eV or more. Most compounds, and interface energies, are unchecked. The calculated gaps are 0.11 to 0.14 eV under the measured ones in Hara's thesis (Kyoto University). So these values are this method's, and aren't known to be a real contact's.", "properties": {}}, "notes": ["with one cell, the barrier is that of the arrangement found, and another search could give a different one", "on this polar face the barrier is rough, as the potential's slope in the semiconductor's middle is followed in a straight line to the face", "every interface is clean and at 0 K; the search lets the outer 3 to 4 Å of each crystal mix, which for a reactive metal can take up most or all of the contact, as that may be only 11 Å thick", "the search is short and can miss the lowest arrangement, and the barriers have no image lowering or band bending", "the k-mesh is shifted to leave out the zone's centre, so states at a band's very edge aren't sampled; a negative barrier means that the Fermi level lies in the band, and its size is rough", "VASP supplied the band edges' small steps from the k-mesh to the true extrema, and the spin–orbit shift", "the search could add or remove outer atoms, so the element that meets the contact needn't be the one that usually ends this face"], "electron_barrier_eV": 1.13, "hole_barrier_eV": 1.78, "hse06_band_gap_eV": 2.91, "interface_energy_J_per_m2": 2.53, "interface_energy_with_no_reservoir_J_per_m2": 3.24, "values_are": "means over the cells", "cells_without_a_result": 0, "barrier_standard_error_eV": 0.27, "barrier_standard_error_is": "from the 0.27 eV by which such a contact's cells usually scatter", "chemical_potentials_against_the_elements_eV": {"Si": -0.36, "C": -0.36, "Ta": -0.44, "B": -0.88}, "cells": [{"contact_face": "(110)", "contact_strains_percent": [-0.5, -3.4], "area_angstrom2": 57.4, "formula": "C56B18Si64Ta41", "electron_barrier_eV": 1.13, "hole_barrier_eV": 1.78, "interface_energy_J_per_m2": 2.53, "rough_electron_barrier_at_the_opposite_face_eV": 0.84, "k_mesh": [4, 4, 1], "largest_force_eV_per_angstrom": 0.083, "relaxation_settled": true, "thickest_mixed_layer_angstrom": 0.7, "contact_atoms": 59, "contact_atoms_over_3.6_angstrom_from_the_semiconductors": 39, "structure_from_the_learned_potential": {"lattice_angstrom": [[6.153, 5.329, 0.0], [-7.692, 2.664, 0.0], [-0.209, -1.367, 36.45]], "species": ["Ta", "Ta", "Ta", "B", "B", "B", "B", "B", "B", "Ta", "Ta", "Ta", "Si", "Ta", "Ta", "Ta", "Ta", "Ta", "Si", "Si", "Si", "Si", "Si", "Si", "Si", "C", "C", "C", "C", "C", "C", "C", "Si", "Si", "Si", "Si", "Si", "Si", "Si", "C", "C", "C", "C", "C", "C", "C", "Si", "Si", "Si", "Si", "Si", "Si", "Si", "C", "C", "C", "C", "C", "C", "C", "Si", "Si", "Si", "Si", "Si", "Si", "Si", "C", "C", "C", "C", "C", "C", "C", "Si", "Si", "Si", "Si", "Si", "Si", "Si", "C", "C", "C", "C", "C", "C", "C", "Si", "Si", "Si", "Si", "Si", "Si", "Si", "C", "C", "C", "C", "C", "C", "C", "Si", "Si", "Si", "Si", "Si", "Si", "Si", "C", "C", "C", "C", "C", "C", "C", "Si", "Si", "Si", "Si", "Si", "Si", "Si", "C", "C", "C", "C", "C", "C", "C", "Si", "Si", "Si", "Si", "Si", "Si", "Si", "Ta", "Ta", "Ta", "Ta", "Ta", "Ta", "Ta", "Ta", "Ta", "B", "B", "B", "B", "B", "B", "Ta", "Ta", "Ta", "Ta", "Ta", "Ta", "Ta", "Ta", "Ta", "Ta", "Ta", "Ta", "B", "B", "B", "B", "B", "B", "Ta", "Ta", "Ta", "Ta", "Ta", "Ta", "Ta", "Ta", "Ta"], "cartesian_positions_angstrom": [[0.238, 3.145, -15.311], [-4.325, 2.23, -15.252], [-2.766, 6.66, -15.186], [2.615, 3.798, -14.666], [-6.0, 3.797, -14.645], [3.236, 5.552, -14.596], [-1.99, 2.943, -14.568], [-0.469, 7.321, -14.519], [-1.383, 4.733, -14.511], [0.963, 5.35, -13.693], [-0.574, 0.951, -13.696], [-3.677, 4.494, -13.681], [1.543, 2.684, -13.123], [-3.124, 1.811, -12.795], [-0.877, 3.504, -12.556], [3.453, 4.388, -12.543], [-5.66, 2.836, -12.531], [-1.536, 6.234, -12.431], [-0.06, 1.714, -10.522], [1.512, 4.528, -10.517], [-4.527, 4.421, -10.508], [-1.64, 4.448, -10.316], [0.041, 7.018, -10.305], [4.673, 4.526, -10.304], [-3.074, 1.768, -10.276], [-0.011, 3.538, -9.92], [3.067, 3.57, -9.916], [-6.135, 3.556, -9.91], [-1.539, 6.217, -9.739], [-3.112, 3.559, -9.644], [-1.509, 0.92, -9.643], [1.547, 6.179, -9.641], [-0.014, 3.543, -7.94], [-6.136, 3.552, -7.937], [3.07, 3.573, -7.937], [-1.538, 6.218, -7.842], [-3.095, 3.56, -7.809], [-1.52, 0.904, -7.809], [1.542, 6.198, -7.808], [1.536, 2.668, -7.326], [-3.097, 5.354, -7.256], [-0.011, 5.302, -7.254], [-7.661, 2.67, -7.254], [-4.632, 2.663, -7.234], [-1.532, 2.682, -7.233], [3.089, 5.319, -7.233], [-4.623, 2.668, -5.342], [-3.085, 5.341, -5.35], [-1.531, 2.673, -5.341], [-0.004, 5.316, -5.349], [0.016, 0.003, -5.349], [1.54, 2.666, -5.38], [3.081, 5.321, -5.341], [-6.152, 3.563, -4.723], [3.07, 3.549, -4.723], [-3.078, 3.558, -4.725], [-1.538, 6.218, -4.726], [-1.532, 0.888, -4.725], [0.009, 3.547, -4.722], [1.536, 6.214, -4.725], [-6.153, 3.553, -2.831], [3.077, 3.553, -2.831], [-3.077, 3.553, -2.831], [-1.538, 6.217, -2.831], [-1.538, 0.888, -2.831], [0.0, 3.553, -2.831], [1.538, 6.217, -2.831], [0.0, 1.776, -2.204], [1.538, 4.441, -2.204], [-4.615, 4.441, -2.204], [4.615, 4.441, -2.204], [-3.077, 1.776, -2.204], [-1.538, 4.441, -2.204], [0.0, 7.105, -2.204], [0.0, 1.776, -0.317], [1.538, 4.441, -0.317], [-4.615, 4.441, -0.317], [4.615, 4.441, -0.317], [-3.077, 1.776, -0.317], [-1.538, 4.441, -0.317], [0.0, 7.105, -0.317], [-4.615, 2.664, 0.307], [-3.077, 5.329, 0.307], [-1.538, 2.664, 0.307], [0.0, 5.329, 0.307], [0.0, 0.0, 0.307], [1.538, 2.664, 0.307], [3.077, 5.329, 0.307], [-4.615, 2.664, 2.2], [-3.077, 5.329, 2.2], [-1.538, 2.664, 2.2], [0.0, 5.329, 2.2], [0.0, 0.0, 2.2], [1.538, 2.664, 2.2], [3.077, 5.329, 2.2], [0.0, 1.776, 2.831], [1.538, 4.441, 2.831], [-4.615, 4.441, 2.831], [4.615, 4.441, 2.831], [-3.077, 1.776, 2.831], [-1.538, 4.441, 2.831], [0.0, 7.105, 2.831], [0.0, 1.774, 4.698], [1.552, 4.43, 4.712], [-4.609, 4.443, 4.728], [4.616, 4.431, 4.728], [-3.076, 1.791, 4.713], [-1.545, 4.442, 4.729], [-0.014, 7.095, 4.713], [-6.155, 3.548, 5.316], [3.091, 3.546, 5.4], [-3.08, 3.566, 5.402], [-1.55, 6.204, 5.403], [-1.54, 0.889, 5.316], [0.003, 3.55, 5.316], [1.539, 6.214, 5.296], [1.539, 6.214, 7.143], [-1.538, 0.891, 7.181], [-6.157, 3.546, 7.181], [0.002, 3.547, 7.182], [3.088, 3.558, 7.328], [-3.091, 3.558, 7.333], [-1.54, 6.198, 7.334], [1.527, 2.652, 7.809], [-0.003, 0.011, 7.811], [-1.527, 2.656, 7.816], [0.043, 5.302, 7.823], [-4.655, 2.636, 7.823], [3.078, 5.373, 7.824], [-3.083, 5.328, 8.103], [0.007, 0.394, 9.642], [1.209, 2.469, 9.644], [-1.204, 2.465, 9.652], [0.42, 5.389, 9.676], [-4.757, 2.269, 9.677], [2.833, 5.65, 9.681], [-3.142, 5.36, 10.17], [-0.858, 6.938, 11.542], [2.128, 3.757, 11.565], [-2.758, 2.623, 11.583], [-5.218, 3.7, 11.668], [4.308, 5.333, 11.681], [-0.558, 4.263, 11.684], [1.63, 6.188, 12.855], [0.043, 1.763, 12.849], [-2.995, 5.304, 12.861], [-6.198, 2.438, 13.6], [2.415, 2.477, 13.617], [-2.23, 1.513, 13.62], [-1.625, 3.311, 13.628], [-0.671, 5.943, 13.636], [3.058, 4.262, 13.643], [0.728, 4.014, 14.293], [-3.912, 3.128, 14.297], [5.37, 4.896, 14.305], [2.835, 5.775, 15.63], [1.297, 1.333, 15.605], [-1.781, 4.879, 15.625], [-1.256, 2.209, 15.732], [3.366, 3.108, 15.744], [0.29, 6.652, 15.739], [-3.76, 3.085, 17.065], [0.854, 3.976, 17.058], [5.467, 4.854, 17.062], [-2.359, 1.113, 17.76], [2.256, 1.999, 17.742], [-0.822, 5.55, 17.756], [-1.442, 3.762, 17.756], [3.178, 4.654, 17.76], [-6.06, 2.873, 17.745], [-0.038, 1.794, 18.426], [-3.116, 5.347, 18.46], [1.494, 6.236, 18.446], [-2.549, 2.675, 19.784], [2.061, 3.556, 19.742], [-1.021, 7.1, 19.766], [-0.486, 4.44, 19.904], [4.123, 5.325, 19.91], [-5.098, 3.547, 19.88]]}, "structure_relaxed_in_r2scan": {"lattice_angstrom": [[6.153, 5.329, 0.0], [-7.692, 2.664, 0.0], [-0.204, -1.382, 36.475]], "species": ["Ta", "Ta", "Ta", "B", "B", "B", "B", "B", "B", "Ta", "Ta", "Ta", "Si", "Ta", "Ta", "Ta", "Ta", "Ta", "Si", "Si", "Si", "Si", "Si", "Si", "Si", "C", "C", "C", "C", "C", "C", "C", "Si", "Si", "Si", "Si", "Si", "Si", "Si", "C", "C", "C", "C", "C", "C", "C", "Si", "Si", "Si", "Si", "Si", "Si", "Si", "C", "C", "C", "C", "C", "C", "C", "Si", "Si", "Si", "Si", "Si", "Si", "Si", "C", "C", "C", "C", "C", "C", "C", "Si", "Si", "Si", "Si", "Si", "Si", "Si", "C", "C", "C", "C", "C", "C", "C", "Si", "Si", "Si", "Si", "Si", "Si", "Si", "C", "C", "C", "C", "C", "C", "C", "Si", "Si", "Si", "Si", "Si", "Si", "Si", "C", "C", "C", "C", "C", "C", "C", "Si", "Si", "Si", "Si", "Si", "Si", "Si", "C", "C", "C", "C", "C", "C", "C", "Si", "Si", "Si", "Si", "Si", "Si", "Si", "Ta", "Ta", "Ta", "Ta", "Ta", "Ta", "Ta", "Ta", "Ta", "B", "B", "B", "B", "B", "B", "Ta", "Ta", "Ta", "Ta", "Ta", "Ta", "Ta", "Ta", "Ta", "Ta", "Ta", "Ta", "B", "B", "B", "B", "B", "B", "Ta", "Ta", "Ta", "Ta", "Ta", "Ta", "Ta", "Ta", "Ta"], "cartesian_positions_angstrom": [[0.227, 3.175, -15.364], [-4.333, 2.261, -15.268], [-2.779, 6.694, -15.217], [2.606, 3.814, -14.689], [-6.009, 3.843, -14.679], [3.237, 5.586, -14.61], [-1.987, 2.941, -14.6], [-0.487, 7.319, -14.532], [-1.373, 4.772, -14.551], [0.945, 5.392, -13.769], [-0.59, 0.979, -13.764], [-3.648, 4.506, -13.73], [1.524, 2.708, -13.181], [-3.123, 1.829, -12.779], [-0.858, 3.544, -12.602], [3.425, 4.386, -12.553], [-5.69, 2.897, -12.556], [-1.552, 6.264, -12.518], [-0.084, 1.732, -10.519], [1.547, 4.52, -10.49], [-4.524, 4.378, -10.489], [-1.639, 4.43, -10.348], [0.069, 7.015, -10.345], [4.672, 4.518, -10.316], [-3.08, 1.758, -10.291], [0.009, 3.552, -9.901], [3.087, 3.536, -9.889], [-6.157, 3.552, -9.9], [-1.527, 6.21, -9.749], [-3.095, 3.548, -9.637], [-1.513, 0.904, -9.646], [1.545, 6.175, -9.635], [-0.005, 3.543, -7.931], [-6.143, 3.547, -7.932], [3.077, 3.558, -7.923], [-1.532, 6.214, -7.848], [-3.086, 3.558, -7.81], [-1.518, 0.893, -7.814], [1.536, 6.193, -7.809], [1.54, 2.661, -7.311], [-3.085, 5.348, -7.242], [-0.012, 5.301, -7.239], [-7.663, 2.662, -7.243], [-4.628, 2.66, -7.232], [-1.526, 2.674, -7.23], [3.088, 5.313, -7.23], [-4.623, 2.665, -5.346], [-3.082, 5.339, -5.347], [-1.53, 2.668, -5.345], [-0.006, 5.313, -5.346], [0.016, -0.002, -5.348], [1.539, 2.663, -5.376], [3.081, 5.318, -5.344], [-6.151, 3.56, -4.72], [3.07, 3.547, -4.72], [-3.076, 3.554, -4.723], [-1.537, 6.216, -4.717], [-1.533, 0.885, -4.722], [0.008, 3.546, -4.718], [1.536, 6.213, -4.722], [-6.153, 3.553, -2.831], [3.077, 3.553, -2.831], [-3.077, 3.553, -2.831], [-1.538, 6.217, -2.831], [-1.538, 0.888, -2.831], [0.0, 3.553, -2.831], [1.538, 6.217, -2.831], [0.0, 1.776, -2.204], [1.538, 4.441, -2.204], [-4.615, 4.441, -2.204], [4.615, 4.441, -2.204], [-3.077, 1.776, -2.204], [-1.538, 4.441, -2.204], [0.0, 7.105, -2.204], [0.0, 1.776, -0.317], [1.538, 4.441, -0.317], [-4.615, 4.441, -0.317], [4.615, 4.441, -0.317], [-3.077, 1.776, -0.317], [-1.538, 4.441, -0.317], [0.0, 7.105, -0.317], [-4.615, 2.664, 0.307], [-3.077, 5.329, 0.307], [-1.538, 2.664, 0.307], [0.0, 5.329, 0.307], [0.0, 0.0, 0.307], [1.538, 2.664, 0.307], [3.077, 5.329, 0.307], [-4.615, 2.664, 2.2], [-3.077, 5.329, 2.2], [-1.538, 2.664, 2.2], [0.0, 5.329, 2.2], [0.0, 0.0, 2.2], [1.538, 2.664, 2.2], [3.077, 5.329, 2.2], [0.0, 1.776, 2.831], [1.538, 4.441, 2.831], [-4.615, 4.441, 2.831], [4.615, 4.441, 2.831], [-3.077, 1.776, 2.831], [-1.538, 4.441, 2.831], [0.0, 7.105, 2.831], [-0.0, 1.775, 4.702], [1.552, 4.433, 4.714], [-4.609, 4.444, 4.73], [4.614, 4.433, 4.73], [-3.078, 1.793, 4.715], [-1.546, 4.444, 4.73], [-0.014, 7.096, 4.716], [-6.154, 3.546, 5.316], [3.089, 3.546, 5.392], [-3.081, 3.567, 5.394], [-1.552, 6.208, 5.393], [-1.544, 0.892, 5.316], [0.004, 3.553, 5.311], [1.539, 6.217, 5.295], [1.539, 6.215, 7.148], [-1.549, 0.896, 7.184], [-6.157, 3.541, 7.185], [0.008, 3.553, 7.178], [3.091, 3.552, 7.323], [-3.09, 3.567, 7.328], [-1.548, 6.202, 7.326], [1.527, 2.646, 7.809], [-0.016, 0.019, 7.81], [-1.521, 2.669, 7.811], [0.036, 5.311, 7.814], [-4.646, 2.636, 7.83], [3.072, 5.363, 7.828], [-3.081, 5.33, 8.088], [-0.07, 0.403, 9.641], [1.224, 2.426, 9.645], [-1.172, 2.536, 9.649], [0.384, 5.415, 9.666], [-4.73, 2.262, 9.687], [2.802, 5.588, 9.694], [-3.11, 5.341, 10.163], [-0.842, 6.959, 11.537], [2.1, 3.716, 11.594], [-2.718, 2.598, 11.605], [-5.173, 3.668, 11.723], [4.281, 5.314, 11.728], [-0.552, 4.295, 11.72], [1.649, 6.182, 12.91], [0.04, 1.757, 12.884], [-3.011, 5.313, 12.884], [-6.186, 2.468, 13.619], [2.404, 2.452, 13.656], [-2.231, 1.489, 13.664], [-1.609, 3.347, 13.659], [-0.68, 5.919, 13.644], [3.066, 4.287, 13.662], [0.731, 4.015, 14.323], [-3.889, 3.132, 14.321], [5.379, 4.892, 14.322], [2.847, 5.77, 15.653], [1.302, 1.328, 15.633], [-1.775, 4.884, 15.644], [-1.257, 2.22, 15.742], [3.356, 3.106, 15.738], [0.286, 6.661, 15.738], [-3.776, 3.094, 17.079], [0.842, 3.988, 17.079], [5.453, 4.865, 17.08], [-2.35, 1.159, 17.773], [2.269, 2.046, 17.749], [-0.808, 5.6, 17.757], [-1.455, 3.728, 17.764], [3.163, 4.617, 17.766], [-6.071, 2.835, 17.758], [-0.024, 1.792, 18.418], [-3.096, 5.339, 18.457], [1.509, 6.243, 18.46], [-2.539, 2.68, 19.796], [2.073, 3.558, 19.752], [-1.023, 7.099, 19.766], [-0.484, 4.45, 19.881], [4.113, 5.336, 19.908], [-5.1, 3.556, 19.857]]}}], "notes_on_the_results": {"notes": ["the search could add or remove atoms at the chemical potentials given, as if from a reservoir, and the interface energy includes what that gained; had the two crystals been their only source, with pure elements left over, the same cells would give 3.24 J/m², or less if those elements reacted in turn"]}, "run_times": ["structure search with the learned potential PET-MAD, 2 runs (179 to 230 atoms): 1,214 to 1,543 s each on 16 vCPUs (AMD EPYC).", "r²SCAN relaxation in our DFT code (179 atoms): 126 s on 16 vCPUs (AMD EPYC).", "r²SCAN single point in our DFT code (179 atoms): 518 s on 16 vCPUs (AMD EPYC)."]}